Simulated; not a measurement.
{"formula": "Au8AlGe2", "space_group": "Immm", "property": "Mössbauer parameters", "of": {"nucleus": "197Au"}, "method": {"name": "r²SCAN", "program": "dft", "known_error": "Those of linear gold(I) were 11 to 38% too small, and those of square-planar gold(III) up to 1.9 mm/s off, most of all where the measured one is near zero."}, "notes": ["Spin–orbit coupling is left out, which can move the gradients at and beside Au. In our tests it moved some heavy elements' by next to nothing, and Bi's in Bi₂Se₃ by over half."], "structure": {"cell": {"a": 3.596, "b": 8.495, "c": 13.059}, "sites": [["Au", "4g", 0, 0.2299, 0], ["Au", "4i", 0, 0, 0.156], ["Au", "8l", 0, 0.2035, 0.3278], ["Al", "2b", 0, 0.5, 0.5], ["Ge", "4j", 0.5, 0, 0.3902]], "relaxed_in": "r²SCAN", "starting_structure": "a calculated one from the Alexandria database"}, "values": {"sites": {"Au1": {"isomer_shift_mm_per_s": null, "quadrupole_splitting_mm_per_s": 1.22, "Vzz_1e21_V_per_m2": 11.3, "asymmetry": 0.36, "Vzz_axis": "along a"}, "Au2": {"isomer_shift_mm_per_s": null, "quadrupole_splitting_mm_per_s": 1.98, "Vzz_1e21_V_per_m2": 18.6, "asymmetry": 0.16, "Vzz_axis": "along a"}, "Au3": {"isomer_shift_mm_per_s": null, "quadrupole_splitting_mm_per_s": -0.83, "Vzz_1e21_V_per_m2": -7.85, "asymmetry": 0.13, "Vzz_axis": "at 79° to its shortest bond (to Ge)"}}}, "ground_state": {"method": "r²SCAN", "program": "dft", "energy_above_hull_meV_per_atom": 102, "magnetic_order": "none"}, "notes_on_the_results": {"notes": ["The parameters are for atoms at rest. Velocities are for the γ ray of 77.3 keV. The splitting has the sign of eQVzz, for the ground level's tabulated quadrupole moment Q of +547 mb (Stone, IAEA, INDC(NDS)-0833, 2021). A site's number counts its element's sites in the structure's order.", "At Au1 the isomer shift comes out as +1.41 mm/s.", "At Au2 the isomer shift comes out as +0.71 mm/s.", "At Au3 the isomer shift comes out as +0.87 mm/s.", "By Löwdin's projections in the DFT code, Au1's d orbitals hold 9.64 electrons, and dxy + dx²−y² − (dxz + dyz)/2 − dz² is −0.04, with z along the axis of Vzz; Au2's d orbitals hold 9.71 electrons, and dxy + dx²−y² − (dxz + dyz)/2 − dz² is −0.03, with z along the axis of Vzz; Au3's d orbitals hold 9.68 electrons, and dxy + dx²−y² − (dxz + dyz)/2 − dz² is −0.05, with z along the axis of Vzz. These counts move charge from anions to cations, so they compare only between sites with like neighbours, and to about 0.03 electron. A positive imbalance makes Vzz more positive, but uneven p orbitals, which aren't counted, often outweigh it.", "The isomer shift is against a source in Pt, from the density at the nucleus by a straight line that is fitted to the measured shifts of 12 sites. It misses those by nearly a fifth of their range, so the shift isn't given as a value."]}, "run_times": {"this_property": ["r²SCAN single point with electric field gradients (11 atoms, 1,080 k-points): 2.4 min on 4 vCPUs (Intel Xeon).", "r²SCAN single point with electric field gradients on a coarser k-mesh as a check (11 atoms, 432 k-points): 74 s on 4 vCPUs (Intel Xeon).", "r²SCAN single point (11 atoms, 432 k-points): 49 s on 4 vCPUs (Intel Xeon).", "Together these used 18 vCPU-minutes."]}}